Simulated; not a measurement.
{"fragment": "Mo(PF3)5", "formula": "MoP5F15", "face": "Mo₅Si₃(110)", "about": "Part of a network of reactions for the thermal atomic layer deposition of Mo5Si3 on itself. The slab was cut from the crystal at rev-vdW-DF2's lattice (a = 9.661, c = 4.905 Å), and is 6.8 Å thick, with its lowest 39% of atoms held and Si outermost. In rev-vdW-DF2 it had the lowest surface energy of 18 endings of 3 low-index faces that aren't polar, each in its smallest cell, at chemical potentials midway between those of the film's equilibria with its two neighbouring solids. In rev-vdW-DF2's tests of this slab with Cl, CO and an adatom, a finer k-mesh than the energies' moved an energy of adsorption by up to 0.01 eV (0.7%), a wider cell (where the site was the same) by 0.010 eV (0.5%), and more held layers by 0.11 eV (5.8%), where the percentages are of those energies' mean size.", "method": "Plane-wave PAW DFT. rev-vdW-DF2 made the structures and vibrations, from starts that learned potentials proposed, and r²SCAN+rVV10, optB88-vdW and RPBE are single points on those structures. optB88-vdW is close kin to rev-vdW-DF2, so their agreement shows little, and RPBE has no dispersion, so it binds large fragments too weakly. A star marks what is adsorbed. Each fragment is alone in its cell on a clean face, where a film that grows is crowded and rough. Energies are electronic, with no zero-point energy unless they say so. The slab is Mo50Si40, with its lowest 35 atoms held, in a cell of 1.68 nm² by 25 Å, with a dipole correction. Its k-mesh is 2×2 shifted for structures and 3×3 shifted for energies, which are extrapolated from a Gaussian smearing of 0.2 eV. Each energy had a search for lower electronic states. rev-vdW-DF2's also tested for a magnet, and the other methods have spin only where it found one. Free molecules and solids were relaxed in rev-vdW-DF2 too, in cells and meshes of their own, and each method has one cutoff for them and the slab. Atoms count as bonded within 1.22 times the sum of their covalent radii plus 0.1 Å, and hollows of different stacking aren't told apart. Wavenumbers are with the slab held still, so by the reduced mass the stretch of a bond to one of its atoms is too low, by up to about half where that atom is much the lighter.", "search": "The learned potential PET-MAD relaxed 112 starts, which were made by docking it at random sites. It then tried 96 changes to the lowest. Another learned potential relaxed 144 more starts. DFT relaxed 4 of the proposed structures.", "known_errors": ["Against 9 binding energies of H, O and small molecules on Ru, Rh and Ir, derived from measurements, the mean absolute error was 0.33 eV (29% of the mean size) in rev-vdW-DF2, 0.49 (43%) in r²SCAN+rVV10, 0.33 (29%) in optB88-vdW and 0.29 (25%) in RPBE. In rev-vdW-DF2, all of them were too strong. RPBE's error is mostly that of NH₃ and two alkanes, which it binds too weakly or not at all. In rev-vdW-DF2, 7 differences between them of over 0.2 eV (0.61 on average) were 25% off, and 100% had the right sign. So rev-vdW-DF2 missed our pass mark (0.2 eV and 25%, with differences under 50% off and 85% right in sign). Trends between faces are barely tested. No measured case had a halogen, a precursor or a large ligand, or was on Mo or a compound.", "In all 26 whole reactions that were checked against tabulated enthalpies (of metal halides, carbonyls and RuO₄), all four methods put the way from the gaseous precursor to the film too far uphill, by a mean 1.6 to 1.9 eV a molecule (47% to 57% of the mean size). Their spread doesn't show this error, and how it's shared among the steps is unknown.", "A random 75 early fragments were searched again, about three times as hard and from another seed. In rev-vdW-DF2 that found a state over 0.1 eV lower (3% of a mean formation energy) in 6 of them, by at most 0.8 eV. The larger ones among them had had about 50 to 65 starts on PET-MAD, where later ones have 112."], "first_starts_that_became_something_else_on_PET-MAD": {"Mo(PF2)(PF3)4* + F*": 18, "Mo(PF2)2(PF3)3* + 2 F*": 15, "Mo(PF2)3(PF3)2* + 3 F*": 9, "Mo(PF2)2(PF)(PF3)2* + 4 F*": 7, "others": 42}, "formation_energy_eV": {"reaction": "Mo(solid) + 15 HF(g) + 5 PH3(g) → Mo(PF3)5* + 15 H2(g)", "rev-vdW-DF2": -10.16, "r²SCAN+rVV10": -11.51, "optB88-vdW": -11.11, "RPBE": -5.58, "range": "5.93 eV, 62% of their mean size (1.35 eV without RPBE)", "signs": "agree"}, "in_rev-vdW-DF2": {"bonded": "Mo to 2 Si", "bonds_to_the_slab_Å": {"Mo1–Si(s)": [2.94, 2.94]}, "own_bonds_Å": {"Mo1–P3": 2.4, "F2–P3": 1.59, "P3–F4": 1.58, "P3–F5": 1.58, "Mo1–P7": 2.4, "F6–P7": 1.58, "P7–F8": 1.59, "P7–F9": 1.58, "Mo1–P11": 2.37, "F10–P11": 1.58, "P11–F12": 1.58, "P11–F13": 1.58, "Mo1–P15": 2.35, "F14–P15": 1.57, "P15–F16": 1.58, "P15–F17": 1.57, "Mo1–P19": 2.37, "F18–P19": 1.58, "P19–F20": 1.58, "P19–F21": 1.58}, "bader_charge_e": -0.21, "bader_charges_e": {"Mo1": 0.6, "F2": -0.79, "P3": 2.23, "F4": -0.82, "F5": -0.8, "F6": -0.8, "P7": 2.23, "F8": -0.79, "F9": -0.82, "F10": -0.82, "P11": 2.22, "F12": -0.79, "F13": -0.8, "F14": -0.78, "P15": 2.29, "F16": -0.79, "F17": -0.78, "F18": -0.79, "P19": 2.22, "F20": -0.82, "F21": -0.8}, "work_function_eV": {"clean": 4.94, "with_it": 5.06}, "largest_move_of_a_slab_atom_Å": 0.06, "wavenumbers_cm-1": "15 22 23 28 42 42 52 54 57 67 74 83 86 92 95 122 127 135 164 179 182 185 187 197 197 201 205 207 218 218 298 303 306 337 339 345 363 366 374 376 385 389 393 469 470 481 482 500 778 779 785 788 791 797 801 807 817 819 825 836 845 854 869", "poses_and_their_eV_above_it_on_the_structures_mesh": [["Mo to 2 Si", 0.0], ["Mo to 2 Si", 0.09]], "structure_Å": "Mo1 0.00 0.00 2.65; F2 1.16 2.81 4.15; P3 0.68 2.31 2.73; F4 1.92 2.89 1.95; F5 -0.34 3.48 2.45; F6 -2.79 2.11 2.52; P7 -2.32 0.62 2.74; F8 -3.00 0.42 4.16; F9 -3.47 -0.10 1.94; F10 0.06 -3.47 2.18; P11 -0.54 -2.28 3.04; F12 -0.09 -2.88 4.43; F13 -2.04 -2.76 3.09; F14 -0.93 -0.73 5.87; P15 -0.17 0.31 4.98; F16 -0.91 1.61 5.51; F17 1.13 0.46 5.86; F18 2.50 -1.42 4.44; P19 2.22 -0.73 3.04; F20 2.92 -1.87 2.18; F21 3.42 0.30 3.10; Si(s) 1.38 0.05 0.06; Si(s) -0.78 -1.15 0.06"}, "run_times": ["a search for a fragment's poses with the learned potential PET-MAD (111 atoms): 1,656 s on 16 vCPUs (AMD EPYC).", "relaxations with a learned potential, and not DFT (111 atoms): 45 s on one shared H100.", "rev-vdW-DF2 relaxation of a slab, 5 runs (90 to 111 atoms): 49 to 1,266 s each on 16 vCPUs (AMD EPYC, Intel Xeon).", "rev-vdW-DF2 single point on a slab, with a search for lower electronic states, 3 runs (90 to 111 atoms): 79 to 846 s each on 16 vCPUs (AMD EPYC, Intel Xeon).", "r²SCAN+rVV10 single point on a slab, with a search for lower electronic states, 2 runs (90 to 111 atoms): 182 to 217 s each on 16 vCPUs (AMD EPYC).", "optB88-vdW single point on a slab, with a search for lower electronic states, 2 runs (90 to 111 atoms): 124 to 248 s each on 16 vCPUs (Intel Xeon).", "RPBE single point on a slab, with a search for lower electronic states, 2 runs (90 to 111 atoms): 86 to 123 s each on 16 vCPUs (AMD EPYC).", "rev-vdW-DF2 force constants of an adsorbate by finite differences in the DFT code, 4 runs (111 atoms): 811 to 1,398 s each on 16 vCPUs (AMD EPYC, Intel Xeon)."]}